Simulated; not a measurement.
{"formula": "Ga4SnSb2Se", "space_group": "I-42m", "property": "point defect", "of": {"defect": "Ga vacancy"}, "method": {"name": "DD-RSH-CAM supercell at one k-point, with the atoms held where r²SCAN+rVV10 left them after a search in PBEsol, and corrected for its size", "program": "VASP 6.6.1, with our DFT code for the band gap and the permittivities, and pydefect 0.10.1 for the correction", "known_error": "This sort of defect wasn't checked systematically, but donors' levels deeper than 0.1 eV were 0.4 eV from measured ones on average, and anion vacancies' 0.2 eV."}, "notes": ["Those differ slightly, which adds to the error of any difference between the runs, and can by itself fail a check.", "Only the nearest neighbours are listed, so longer bonds may be left out.", "The remaining notes are on the crystal's structure and ground state.", "The ground state's two gaps alone don't show whether spin–orbit coupling has inverted the bands.", "With spin–orbit coupling a gap in r²SCAN+rVV10 is usually too narrow, unless the bands are inverted, so it needn't be nearer the real one than the gap without."], "caution": "Some of these results are doubtful; see the notes after them.", "structure": {"cell": {"a": 6.032, "c": 12.081}, "sites": [["Ga", "8i", 0.2473, 0.2473, 0.3778], ["Sn", "2a", 0, 0, 0], ["Sb", "4d", 0, 0.5, 0.25], ["Se", "2b", 0, 0, 0.5]], "relaxed_in": "r²SCAN+rVV10", "starting_structure": "a calculated one from the Alexandria database"}, "values": {"host_band_gap_eV": 0.75, "stable_charges": [1, 0, -1, -2], "transition_levels": [{"charges": "+1/0", "above_valence_band_eV": null, "below_conduction_band_eV": null}, {"charges": "0/-1", "above_valence_band_eV": null, "below_conduction_band_eV": null}, {"charges": "-1/-2", "above_valence_band_eV": 0.64, "below_conduction_band_eV": 0.11}]}, "ground_state": {"method": "r²SCAN+rVV10", "program": "our DFT code", "energy_above_hull_meV_per_atom": 47, "magnetic_order": "none"}, "notes_on_the_results": {"notes": ["Charges from +1 to −3 were calculated, in a supercell of 48 atoms whose images lie 11.3 Å apart. There, at one mean-value k-point, away from Γ, VASP relaxed 32 defect structures with PBEsol, and then, with r²SCAN+rVV10, the best at each charge that the defect held. A relaxation stops, often at its first step in the second functional, once it is predicted to gain under 4 meV more in the first or 8 meV in the second, and that gain is counted. One that runs out of steps may have up to 50 meV left. The size correction (after Kumagai and Oba) uses a static permittivity of 16.0 to 17.5 by axis, from our DFT code's perturbation theory with r²SCAN. That functional gives this crystal a direct gap of only 0.35 eV, so the permittivity is a rough one, from a coarse k-mesh that avoids the points of high symmetry.", "VASP then ran DD-RSH-CAM on five of the defect's structures and on the perfect cell, with the atoms held. Those are the states that were stable in r²SCAN or might become so, and the hybrid hasn't tested any other charge. The valence-band top is the perfect cell's highest level, moved by r²SCAN's step from its k-point to the true top, and the gap of 0.7 eV is DD-RSH-CAM's by our DFT code. These values leave out spin–orbit coupling, which narrows the ground state's gap by 0.12 eV. DD-RSH-CAM's share of exact exchange falls from 100% at short range to 6% at long range, which is the inverse of the crystal's electronic permittivity, and is half way between at 0.4 Å.", "A carrier is widely spread in the hybrid. In so small a cell its exchange with itself and the size correction then make its level too deep, so that isn't settled. In our tests such acceptors came out 0.15 to 0.35 eV deeper than measured.", "As the Fermi level rises through the gap, the defect's charge goes from +1 to 0, then −1, then −2. (+1/0) isn't settled, and came out 0.15 eV above the valence-band top and 0.59 eV below the conduction-band bottom. (0/−1) isn't settled, and came out 0.25 eV above the valence-band top and 0.50 eV below the conduction-band bottom. (−1/−2) lies 0.64 eV above the valence-band top and 0.11 eV below the conduction-band bottom.", "Counting from the valence-band top, the study from r²SCAN+rVV10's energies, in HSE06's gap of 0.7 eV, has (+1/−1) at 0.08 eV; (−1/−3) at 0.58 eV. That puts (+1/−1) 0.59 eV and (−1/−3) 0.09 eV below HSE06's conduction-band bottom.", "At a charge of −2, with one unpaired electron and 43% of the atoms' spin on one Sn and one Sb, its nearest Se (at first 2.57 Å away) moves by under 0.05 Å on average, its nearest Sn (at first 2.61 Å away) moves about 0.55 Å inwards, and its 2 nearest Sb (at first 2.63 Å away) move about 0.35 Å inwards. At a charge of −1, its nearest Se (at first 2.57 Å away) moves by under 0.05 Å on average, its nearest Sn (at first 2.61 Å away) moves about 0.35 Å inwards, and its 2 nearest Sb (at first 2.63 Å away) move about 0.35 Å inwards, and one Sb and one Sn have formed a bond of 3.23 Å. At a charge of 0, with one unpaired electron and 31% of the atoms' spin on one Sb, its nearest Se (at first 2.57 Å away) moves about 0.05 Å inwards, its nearest Sn (at first 2.61 Å away) moves about 0.4 Å inwards, and its 2 nearest Sb (at first 2.63 Å away) move about 0.3 Å inwards, and one Sb and one Sn have formed a bond of 3.31 Å. At a charge of +1, one Sb atom nearby moves 1.4 Å towards the site, and then has 1 Ga at 2.73 Å, 1 Sb at 2.90 Å and 1 Sn at 3.00 Å.", "At a charge of 0 a carrier has a wide orbital, which in so small a cell gains up to 0.12 eV too much by exchange with itself, so it may be bound that much less.", "At a charge of −1 or above, the vacancy's holes can bond the anions around it in many ways. So further starting structures brought those anions together, or moved one towards the empty site. The most promising new structures, if any, were also relaxed in r²SCAN+rVV10, and count where it finds them clearly lower. A still lower one isn't ruled out. That near the conduction-band bottom, and at so high a charge, (−1/−2) may not lie in the gap at all, given the error of the correction for the cell's size.", "In r²SCAN another spin lay about as low at a charge of −1. The hybrid wasn't run with that spin, so such a charge may be more stable than it seems here.", "The remaining notes are on the crystal's structure and ground state.", "In r²SCAN+rVV10, a gap as narrow as this crystal's is often half the real one, or less."]}, "run_times": {"this_property": ["Our DFT code, r²SCAN DFPT permittivity and Born charges with their ground state (8 atoms, 200 k-points, further k-points of its own for the field's response): 15 min on 4 vCPUs (AMD EPYC 7R43).", "Our DFT code, RPA@r²SCAN dielectric matrix at one q-point with its ground state (8 atoms, 4 k-points, 917 empty bands, 150 eV screening cutoff): 17 s on 16 vCPUs (AMD EPYC).", "Our DFT code, DD-RSH-CAM single point (8 atoms, 75 k-points): 34 s on 16 vCPUs (AMD EPYC).", "Our DFT code, DD-RSH-CAM's screened stand-in single point with band energies (8 atoms, 75 k-points, bands at 2 k-points): 46 s on 16 vCPUs (AMD EPYC).", "Our DFT code, r²SCAN single point, 2 runs (8 atoms): 7 s (75 k-points) and 12 s (200 k-points) on 4 vCPUs (AMD EPYC).", "Our DFT code, r²SCAN single point with band energies, 4 runs (8 atoms, 5×5×5 k-mesh): from 6 s (bands at 4 k-points) to 19 s (bands at 70 k-points) on 4 vCPUs, summing to 44 s.", "Our DFT code, HSE06 single point with band energies (8 atoms, 75 k-points, bands at 2 k-points): 41 s on 16 vCPUs (AMD EPYC).", "Our DFT code, r²SCAN DFPT permittivity and Born charges with their ground state (8 atoms, 75 k-points): 9.6 min on 4 vCPUs (AMD EPYC 9R45).", "Our DFT code, r²SCAN DFPT Γ-point phonons with their ground state (8 atoms, 75 k-points): 12 min on 16 vCPUs (AMD EPYC).", "pydefect, finite-size charge corrections, 40 runs: 2 to 3 s each on 4 vCPUs, summing to 84 s.", "Its runs, timed or not, include those on the perfect crystal, and the semilocal search for the defect's structures."]}}